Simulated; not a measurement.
{"formula": "AsF5", "space_group": "P6_3/mmc", "property": "relaxed structure and formation energy", "method": {"name": "r²SCAN+rVV10", "program": "dft", "known_error": "On crystals of molecules or chains in our tests, it missed measured formation enthalpies by 0.07 eV per atom and volumes by 3% on average; but in 131 F-rich crystals, r²SCAN+rVV10, mostly without a U, made every volume smaller than the measured one, by 6% on average. Its competing phases and elements may have used any of our builds. Put on one zero, their energies agreed within 0.13 meV per atom in nine of ten, but about one magnetic run in fifty ended in another state."}, "notes": ["A learned potential took the relaxation's first steps, and DFT finished it. No distortion of lower symmetry was looked for, except any that an order of spins or orbitals brings, so the crystal may be unstable against one.", "The hull is built from a list of measured and predicted phases of these elements, in the same method. Most of those were relaxed by a learned potential and then loosely by DFT, which in a few left the potential's cell as it was.", "The cohesive energy is relative to free atoms, and not to free molecules.", "A label such as F1 counts that element's sites, in the structure's order.", "The formation energy is relative to grey As and F₂ molecules.", "In a crystal of molecules, the gap in r²SCAN+rVV10 was typically 35 to 45% narrower than by G₀W₀ in our tests."], "caution": "Some of these results are doubtful; see the notes after them.", "structure": {"cell": {"a": 5.571, "c": 6.125}, "sites": [["As", "2c", "1/3", "2/3", 0.25], ["F", "4f", "1/3", "2/3", 0.5307], ["F", "6h", 0.1597, 0.3194, 0.25]], "relaxed_in": "r²SCAN+rVV10", "before_relaxation": {"source": "a measured one from the Crystallography Open Database", "space_group": "P6_3/mmc", "cell": {"a": 5.771, "c": 6.414}, "sites": [["As", "2c", "1/3", "2/3", 0.25], ["F", "4f", "1/3", "2/3", 0.5147], ["F", "6h", 0.1681, 0.3362, 0.25]]}}, "values": {"formation_energy_eV_per_atom": -2.248, "energy_above_hull_meV_per_atom": 0, "cohesive_energy_eV_per_atom": 3.5, "band_gap_eV": 5.93, "gap_is_direct": true, "least_direct_gap_eV": 5.93, "density_g_per_cm3": 3.43, "volume_Å3_per_atom": 13.72, "magnetic_order": "none", "dimensions_of_bonding": 0, "is_polar": false, "nearest_neighbours_Å": {"As–F": 1.68}, "neighbours": {"As": "5 F (3 at 1.68 and 2 at 1.72 Å) [AsF₅ trigonal bipyramid]", "F1": "1 As at 1.72 Å", "F2": "1 As at 1.68 Å"}, "lowest_mixture_of_other_formulas": [{"formula": "As2F8", "space_group": "P2_1/m", "share_of_atoms": 0.833, "formation_energy_eV_per_atom": -2.279, "structure_is_by_analogy": true}, {"formula": "F2", "space_group": "Cmce", "share_of_atoms": 0.167, "formation_energy_eV_per_atom": -0.092, "structure_is_from": "the Materials Project"}], "energy_above_that_mixture_meV_per_atom": -334}, "measured": ["Measured at an unlisted temperature: a = 5.771 Å and c = 6.414 Å (Köhler et al., Zeitschrift für anorganische und allgemeine Chemie 575, 55, 1989; COD 1540289). The relaxed volume is 11.0% smaller. In the measured cell, the relaxed fractional coordinates put every atom within 0.11 Å of its measured place.", "The measured melting point is 193 K (quoted by Wikipedia).", "Measured: volume 15.42 Å³/atom (diffraction)."], "notes_on_the_results": {"notes": ["Its volume ends 11% smaller than in the measured structure from which it began. The calculation leaves out thermal and zero-point expansion.", "The strongest bonds, judged by their lengths, form separate AsF₅ groups, and the shortest contact between those is F–F at 2.67 Å.", "Only estimates put some other structures of this formula higher, so one may still be lower. They rest partly on a stored DFT result in the DFT code's r²SCAN+rVV10, and partly on a structure that a learned potential relaxed, and DFT didn't.", "No moments survive from a start with parallel spins.", "The band gap is direct, at Γ."]}, "run_times": {"relaxation_and_ground_state": ["r²SCAN+rVV10 single point (12 atoms, 4×4×4 k-mesh, spin-polarised): 5 s on 4 vCPUs (AMD EPYC 9R45).", "r²SCAN+rVV10 relaxation (12 atoms, 4×4×4 k-mesh, 7 steps): 4 s on one H100 GPU.", "r²SCAN+rVV10 relaxation (12 atoms, 294 k-points, 2 steps): 6 s on 16 vCPUs (AMD EPYC).", "r²SCAN+rVV10 single point with band energies, 2 runs (12 atoms, 4×4×4 k-mesh): 4 s (bands at 3 k-points) and 6 s (bands at 58 k-points) on 4 vCPUs (Intel Xeon 6975P-C).", "Together these used 2.6 vCPU-minutes and 4 s of an H100."]}}